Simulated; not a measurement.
{"formula": "Pb2SmAl3O8", "space_group": "Pn-3m", "property": "point defect", "of": {"defect": "Sm on Pb's site"}, "method": {"name": "DD-RSH-CAM supercell at one k-point, with the atoms held where r²SCAN left them after a search in PBEsol, and corrected for its size, with the 4f electrons of Sm held in the core, as many as Sm³⁺ has", "program": "VASP 6.6.1, with our DFT code for the band gap and the permittivities, and pydefect 0.10.1 for the correction", "known_error": "This sort of defect wasn't checked systematically, but donors' levels deeper than 0.1 eV were 0.4 eV from measured ones on average, and anion vacancies' 0.2 eV; any level at which the 4f shell of Sm gains or loses an electron is missing, and so is any charge that needs one."}, "notes": ["Charges from +1 to −1 were calculated, in a supercell of 56 atoms whose images lie 9.5 Å apart. There, at one mean-value k-point, away from Γ, VASP relaxed ten defect structures with PBEsol, and then, with r²SCAN, the best at each charge that the defect held. A relaxation stops, often at its first step in the second functional, once it is predicted to gain under 4 meV more in the first or 8 meV in the second, and that gain is counted. One that runs out of steps may have up to 50 meV left. The size correction (after Kumagai and Oba) uses a static permittivity of 14.6.", "VASP then ran DD-RSH-CAM on four of the defect's structures and on the perfect cell, with the atoms held. Those are the states that were stable in r²SCAN or might become so, and the hybrid hasn't tested any other charge. The valence-band top is the perfect cell's highest level, moved by r²SCAN's step from its k-point to the true top, and the gap of 5.3 eV is DD-RSH-CAM's by our DFT code. These values leave out spin–orbit coupling, which narrows the ground state's gap by 0.46 eV. The 4f electrons of Sm are held in the core, so any band edge, level or trapping that they would bring is left out. DD-RSH-CAM's share of exact exchange falls from 100% at short range to 28% at long range, which is the inverse of the crystal's electronic permittivity, and is half way between at 0.4 Å.", "Only the nearest neighbours are listed, so longer bonds may be left out.", "The remaining notes are on the crystal's structure and ground state.", "Sm is calculated as trivalent, with its 4f electrons held in the core, so their moment and levels are left out. Its PAW file is pslibrary's, regenerated with an added f projector that was set by agreement with VASP.", "Sm's empty 4f level may really lie below the conduction band, and narrow the gap.", "The gap in r²SCAN is usually too narrow, unless a real 4f level lies inside it.", "With spin–orbit coupling a gap in r²SCAN is usually too narrow, so it needn't be nearer the real one than the gap without.", "The ground state's values with spin–orbit coupling are our DFT code's without it, plus the changes that VASP finds in r²SCAN, since our DFT code can't add it with our PAW files that hold 4f electrons in the core."], "caution": "Some of these results are doubtful; see the notes after them.", "structure": {"origin_choice": 2, "cell": {"a": 9.506}, "sites": [["Pb", "8e", 0.3832, 0.3832, 0.3832], ["Sm", "4b", 0, 0, 0], ["Al", "12f", 0.5, 0.25, 0.75], ["O", "8e", 0.1404, 0.1404, 0.1404], ["O", "24k", 0.0928, 0.0928, 0.7642]], "relaxed_in": "r²SCAN", "starting_structure": "a measured one from the Crystallography Open Database"}, "values": {"host_band_gap_eV": 5.26, "stable_charges": [1, 0, -1], "further_charges_may_be_stable": true, "transition_levels": [{"charges": "+1/0", "above_valence_band_eV": 4.68, "below_conduction_band_eV": 0.58}, {"charges": "0/-1", "above_valence_band_eV": 4.79, "below_conduction_band_eV": 0.46}]}, "ground_state": {"method": "r²SCAN", "program": "our DFT code", "energy_above_hull_meV_per_atom": 18, "magnetic_order_without_4f_moments": "none"}, "notes_on_the_results": {"notes": ["The perfect crystal gains by a distortion that a defect or a carrier set off in another calculation, so it is probably unstable at 0 K, and these numbers are for the undistorted form.", "As the Fermi level rises through the gap, the defect's charge goes from +1 to 0, then −1. (+1/0) lies 4.68 eV above the valence-band top and 0.58 eV below the conduction-band bottom. (0/−1) lies 4.79 eV above the valence-band top and 0.46 eV below the conduction-band bottom.", "Counting from the valence-band top, the study from r²SCAN's energies, in HSE06's gap of 4.1 eV, has (+1/0) at 3.47 eV. That puts (+1/0) 0.60 eV below HSE06's conduction-band bottom. That study's energy at a charge of 0 isn't plain r²SCAN's, whose self-interaction tends to spread a carrier. The trapped electron's energy is taken from its orbital, as calculated in the same structure without that carrier.", "At a charge of +1, it has 6 O at 2.34 to 2.55 Å, where Pb had 3 O at 2.33 Å. At a charge of 0, with one unpaired electron and 60% of the atoms' spin on one Pb, it has 6 O at 2.22 to 2.67 Å, where Pb had 3 O at 2.33 Å. At a charge of −1, it has 5 O at 2.19 to 2.64 Å, where Pb had 3 O at 2.33 Å.", "At a charge of −1, DD-RSH-CAM leaves a force of 1.2 eV/Å, net of any in the perfect cell, on an atom, so that state might gain up to some tenths of an eV by relaxing. With self-interaction taken out, the study in r²SCAN traps an electron 0.60 eV from the conduction-band bottom, at a charge of 0. Methods can differ by half an eV or more on such a carrier, even on one structure.", "At a charge of −1 the extra electrons spread widely from each of the search's usual starting structures that settled in PBEsol, whose conduction band lies too low. So three distorted starting structures were relaxed again at a k-point where that band lies 0.31 eV higher. The lowest structure that kept those electrons localised was relaxed in r²SCAN at the usual k-point, and kept them there too.", "No starting structure put a second electron into the first one's distortion, so a state with two may lie lower than any here, which would deepen its level or add one.", "The charge 0 is stable by only 0.06 eV, which is within this method's error, so it may not be stable at all. In the study in r²SCAN, the last electron at a charge of −1 is bound hardly more deeply, if at all, than one that traps itself in the perfect crystal, which gains perhaps 0.24 eV with its self-interaction avoided. So it may belong or pass to the host, and that charge may not be stable. In our tests on nine oxides of Zn, Cd or main-group metals, DD-RSH-CAM's gap was always wider than the measured one, by 0.7 eV on average. So this gap may be too wide, and levels may lie nearer one edge or both than is given.", "The remaining notes are on the crystal's structure and ground state.", "The ground state's band edges weren't searched for again with spin–orbit coupling, so its gap with that may be too wide."]}, "run_times": {"this_property": ["Our DFT code, r²SCAN DFPT permittivity and Born charges with their ground state (56 atoms, 3×3×3 k-mesh): 2.5 min on 16 vCPUs (AMD EPYC).", "Our DFT code, RPA@r²SCAN dielectric matrix at one q-point with its ground state (56 atoms, 1 k-point, 3,584 empty bands, 100 eV screening cutoff): 3.6 min on 16 vCPUs (Intel Xeon).", "Our DFT code, DD-RSH-CAM single point (56 atoms, 2×2×2 k-mesh): 90 s on 32 vCPUs (AMD EPYC).", "Our DFT code, DD-RSH-CAM's screened stand-in single point with band energies (56 atoms, 2×2×2 k-mesh, bands at 1 k-point): 2.3 min on 32 vCPUs (AMD EPYC).", "Our DFT code, r²SCAN single point (56 atoms, 3×3×3 k-mesh): 30 s on 4 vCPUs (Intel Xeon).", "Our DFT code, HSE06 single point with band energies (56 atoms, 2×2×2 k-mesh, bands at 1 k-point): 3.1 min on 32 vCPUs (Intel Xeon).", "Our DFT code, r²SCAN single point with band energies (56 atoms, 3×3×3 k-mesh, bands at 4 k-points): 13 s on 16 vCPUs (Intel Xeon).", "Our DFT code, r²SCAN DFPT Γ-point phonons, permittivity and Born charges with their ground state (56 atoms, 3×3×3 k-mesh): 25 min on 16 vCPUs (AMD EPYC).", "pydefect, finite-size charge corrections, 20 runs: 2 to 5 s each on 4 vCPUs (AMD EPYC), summing to 57 s.", "Its runs, timed or not, include those on the perfect crystal, and the semilocal search for the defect's structures."]}}